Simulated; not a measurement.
{"formula": "MgAl2O4", "space_group": "Fd-3m", "property": "point defect", "of": {"defect": "Si on Al's site"}, "method": {"name": "r²SCAN supercell at one k-point, searched from several starting structures in PBEsol, corrected for its size, and set against HSE06's band edges, with the energies of the states that are stable or nearly so from a larger supercell of 182 atoms", "program": "VASP 6.6.1, with our DFT code for the band edges and the permittivity, and pydefect 0.10.1 for the correction", "known_error": "Twenty donors' levels were 0.15 eV from measured ones on average, but the seven deeper than 0.1 eV were 0.4 off and the worst 1.4; formation energies were 0.5 eV off for Schottky and Frenkel pairs, nearly all in halides, and a like calculation of neutral oxygen vacancies was 0.8 eV off; those tests had no larger supercell."}, "notes": ["Charges from +1 to −1 were calculated, in a supercell of 84 atoms whose images lie 9.9 Å apart. There, at one mean-value k-point, away from Γ, VASP relaxed nine defect structures with PBEsol, and then, with r²SCAN, the best at each charge that the defect held. A relaxation stops, often at its first step in the second functional, once it is predicted to gain under 4 meV more in the first or 8 meV in the second, and that gain is counted. One that runs out of steps may have up to 50 meV left. The size correction (after Kumagai and Oba) uses a static permittivity of 7.9.", "The remaining notes are on the crystal's structure and ground state.", "The gap in r²SCAN is typically 20 to 30% too narrow, by our tests."], "caution": "Some of these results are doubtful; see the notes after them.", "values": {"host_band_gap_eV": 7.18, "stable_charges": [1, 0], "further_charges_may_be_stable": true, "transition_levels": [{"charges": "+1/0", "above_valence_band_eV": null, "below_conduction_band_eV": null}], "formation_energy_with_fermi_level_at_valence_band_top_eV": {"+1": -3.66, "0": null, "-1": 10.31}, "formation_energy_with_fermi_level_in_mid_gap_eV": -0.07, "growth_for_these_energies": {"favours_the_defect": "most", "chemical_potentials_from_elements_at_0_K_eV": {"Si": 0.0, "Al": -1.44}, "in_equilibrium_with": ["elemental Si", "solid Al₂SiO₅ from the Materials Project", "solid MgSiO₃ from the Materials Project"]}, "unpaired_electrons": {"+1": 0, "0": 1}}, "structure": {"origin_choice": 2, "cell": {"a": 8.085}, "sites": [["Mg", "8a", 0.125, 0.125, 0.125], ["Al", "16d", 0.5, 0.5, 0.5], ["O", "32e", 0.2636, 0.2636, 0.2636]], "relaxed_in": "r²SCAN", "starting_structure": "a measured one from the Crystallography Open Database"}, "ground_state": {"method": "r²SCAN", "program": "our DFT code", "energy_above_hull_meV_per_atom": 0, "magnetic_order": "none"}, "notes_on_the_results": {"notes": ["Aligned by the mean electrostatic potential, HSE06's valence-band top lies 0.86 eV below r²SCAN's, and its conduction-band bottom 0.11 eV above r²SCAN's, whose gap is 6.20 eV with the supercell's settings. Unless it is said below, a deep level stays put while those edges move, so its depth changes by that edge's shift.", "With r²SCAN, VASP also relaxed the states that are stable or nearly so in a larger supercell, of 182 atoms whose images lie 12.8 Å apart, and corrected them likewise. That changed their energies by −0.04 eV at +1, −0.01 eV at 0 with the electron trapped and −0.08 eV at −1. The results include those changes, while the structures, the relaxation that follows a capture and any other state's energy are the first cell's. Counting from the valence-band top, the first cell alone gave (+1/0) at 6.66 eV. Not all of that is settled.", "It isn't known whether the defect can turn negative.", "At a charge of +1, it has 6 O at 1.82 Å, where Al had 6 O at 1.92 Å. At a charge of 0 the defect has the localised electron. 42% of its orbital is on one Si, with 45% in all on four O nearby. The Si's 6 bonds to O, of 1.82 Å, change by between −0.05 and +0.48 Å.", "At a charge of −1 it or the atoms near it can rearrange, but the best such structure that was found misses being stable by 0.12 eV where it comes nearest: it has 3 O at 1.85 to 1.91 Å, where Al had 6 O at 1.92 Å, and one O atom has moved 0.8 Å away from the defect's site.", "The following capture's numbers are only for information, and aren't settled, since the energy of one of its two charges isn't. At a charge of 0 the defect can capture a hole from the valence-band top, which frees 6.68 eV. The atoms then move, by 2.9 amu^½ Å in mass-weighted distance, and give 2.97 eV to phonons, so the emission peaks at 3.71 eV. Of that relaxation, 0.47 eV is the correction for the cell's size, mostly for the ions' polarisation beyond it. The motion and its forces are only those within the cell. By the forces that set off that motion, the phonons' mean energy is 57 meV, and so the Huang–Rhys factor is 53. That makes the band 0.97 eV wide at half its height in the cold, and 1.08 eV at 300 K. The two states' parabolas cross 1.2 eV up, which is the classical barrier to capture without light. Any error in HSE06's gap passes into these energies.", "At a charge of 0 the electron is loosely trapped. In our tests such ones came out up to 1.1 eV deeper than in HSE06, so that charge's energy and levels aren't settled.", "These numbers aren't settled, and are only for information. With the Fermi level at the valence-band top, the formation energy came out at 3.02 eV at a charge of 0. A localised carrier's energy is from an orbital of the distorted cell without it, and moves with its band edge from r²SCAN to HSE06. Counted from the valence-band top, the runs put the level (+1/0) at 6.68 eV.", "O₂ is taken as no richer than at 1000 K and 1 bar, and all else is at 0 K. With the Fermi level less than 3.66 eV above the valence-band top its energy is below zero, so it would form until it had pushed the Fermi level back.", "Only the nearest neighbours are listed, so longer bonds may be left out. HSE06 often makes so wide a gap too narrow, by a few tenths of an eV or, in the widest, by over 2 eV, so levels may lie further from one edge or both than is given, and one just inside the true gap may be missed. The edges' error also passes into the formation energies of charged states, and of those with a shallow or localised carrier."]}, "run_times": {"this_property": ["Our DFT code, r²SCAN single point (14 atoms, 4×4×4 k-mesh): 5 s on 4 vCPUs (AMD EPYC).", "Our DFT code, HSE06 single point with band energies (14 atoms, 4×4×4 k-mesh, bands at 1 k-point): 14 s on 16 vCPUs (AMD EPYC).", "Our DFT code, r²SCAN single point with band energies (14 atoms, 5×5×5 k-mesh, bands at 4 k-points): 4 s on 4 vCPUs (AMD EPYC).", "Our DFT code, r²SCAN DFPT Γ-point phonons, permittivity and Born charges with their ground state (14 atoms, 4×4×4 k-mesh, 4×4×4 k-mesh for the density and further k-points of its own for the field's response): 30 s on 4 vCPUs (AMD EPYC).", "pydefect, finite-size charge corrections, 14 runs: 2 to 4 s each on 4 vCPUs (AMD EPYC), summing to 38 s.", "Its runs, timed or not, include those on the perfect crystal, and any on an element, but not those behind its hull of competing phases."]}}